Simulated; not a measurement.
{"formula": "La3AlGe", "space_group": "Fmmm", "property": "optical response and colour of a metal", "method": {"name": "r²SCAN", "program": "dft", "known_error": "In our tests on 21 metals, its reflectance near 633 nm missed the measured one by 4 percentage points in the median, but by 19 to 28 in copper, TiN and AuAl₂, and in an earlier test by 38 in VN."}, "notes": ["The spectrum is that of independent particles, without local fields or spin–orbit coupling. The free electrons' damping isn't calculated, but taken as 0.1 eV. The transitions between bands are smeared by 0.1 eV, and their lifetimes, which would smooth peaks and dips, are left out.", "A reflectance is a flat surface's at normal incidence, and the colour is that of its mirror reflection in daylight. They and ε are means over polarisations. The film is free-standing and has that mean ε, and the sunlight is AM1.5G. The sphere is far smaller than the wavelength, and a value for a range is a mean over photon energy.", "r²SCAN misplaces the f levels of La, so the transitions from or to them are unreliable.", "The lowest plasmon is taken as the first energy at which ε₁ rises through zero with an ε₂ under 2, or under 5 if that zero is sharp. The strongest peak of energy loss can lie far higher. Over 8 eV ε₁ often grazes zero, so the plasmon can be many eV wide, and another zero could have counted. Its energy hasn't been tested against measurement."], "structure": {"cell": {"a": 7.276, "b": 9.444, "c": 16.678}, "sites": [["La", "8i", 0, 0, 0.1903], ["La", "16m", 0, 0.1954, 0.4051], ["Al", "8g", 0.1812, 0, 0], ["Ge", "8f", 0.25, 0.25, 0.25]], "relaxed_in": "r²SCAN", "starting_structure": "a calculated one from the Alexandria database"}, "values": {"unscreened_plasma_energy_of_free_electrons_eV": 2.33, "least_unscreened_plasma_energy_over_polarisations_eV": 1.5, "polarisation_of_plasmon_and_onset": "along a", "lowest_plasmon_eV": 12.29, "interband_onset_eV": null, "reflectance_percent": {"450 nm": 56, "550 nm": 59, "633 nm": 56, "650 nm": 56}, "permittivity_at_633_nm": {"ε1": 0.98, "ε2": 24}, "interband_ε2": {"0.5 eV": 45, "0.75 eV": 41, "1 eV": 41, "1.25 eV": 31, "1.5 eV": 27, "2 eV": 24, "3 eV": 14, "5 eV": 7.5}, "colour_CIELAB": {"L*": 81, "a*": -2, "b*": 1, "C*": 3}, "sunlight_absorbed_by_an_opaque_piece_percent": 41, "daylight_through_a_10_nm_film_percent": 19, "width_of_hyperbolic_range_eV": 0.0, "absorption_of_a_small_sphere_in_water_um2_per_um3": {"400 to 700 nm": 15, "700 to 1350 nm": 4.6}, "mean_interband_ε2_from_800_to_2500_nm": 37}, "ground_state": {"method": "r²SCAN", "program": "dft", "energy_above_hull_meV_per_atom": 44, "magnetic_order": "none"}, "notes_on_the_results": {"notes": ["The free electrons' plasma energy is 2.33 eV (3.1 along a, 2.1 along b and 1.5 along c). The plasmon is given for light polarised along a, where the crystal conducts best. That polarisation's ε₁ first rises through zero at 0.69 eV, but with an ε₂ of 41 that is too damped to count as a plasmon. The lowest zero that is sharp, or has little loss, is the plasmon at 12.29 eV.", "For light polarised along a, the ε₂ of the transitions between bands is already over 1 at 0.3 eV, the lowest energy that is looked at, so no onset is given. A clear window, in which it stays under 1 just above the plasmon, is looked for only where the plasmon lies under 5 eV.", "At 633 nm, by axis, ε is −2.9 + 20i along a, 1.4 + 26i along b and 4.4 + 26i along c.", "The absorption of a small sphere of it in water has no strong, clear peak between 0.5 and 5 eV, but rises to 67 μm² per μm³ by 5 eV. The sphere's plasmon needs ε₁ near −3.5 and a small ε₂.", "From 0.98 eV to 2.13 eV, ε₁ is negative for one polarisation and positive for another, and that is the widest of several such stretches. But to count as hyperbolic it has to be larger in size than ε₂ in both, and no such range is 0.05 eV wide. Within that stretch it comes nearest at 1.24 eV, where ε is −7.9 + 30i along a, 5.6 + 35i along b and 7.5 + 28i along c."]}, "run_times": {"this_property": ["r²SCAN single point with independent-particle optics (10 atoms, 240 k-points, 120-point k-mesh for the optics, 201 bands, k·p interpolation between the k-points): 2.8 min on 4 vCPUs (AMD EPYC)."]}}